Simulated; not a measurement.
{"property": "capture of carriers at a defect's level", "host": "zinc-blende GaP", "formula": "GaP", "space_group": "F-43m", "defect": "P on a site of Ga", "symbol": "P_Ga", "level": "(+2/+1)", "series": ["Capture at the levels of P_Ga in zinc-blende GaP", "Capture at the (+2/+1) level of P_Ga in zinc-blende GaP, alone and with a neighbouring defect", "Capture at the (+2/+1) level of defects on a site of Ga in zinc-blende GaP", "Capture at the (+2/+1) level of P on a cation's site, in several hosts"], "method": "Every value is calculated by DFT, and not measured, in our plane-wave PAW DFT code. Each is under its method's name: the screened hybrid HSE06; DD-r²SCAN, which is r²SCAN with a share of 1/ε∞ = 0.107 of unscreened exact exchange; the middle-range hybrid HISS; or plain r²SCAN, whose gap is too narrow. The cell has 216 sites, on r²SCAN's lattice, with one mean-value k-point and smooth cutoffs centred on 300 eV (HSE06 and HISS) and 360 eV (DD-r²SCAN and r²SCAN). Each charge's start came from a search of many sites, shapes and spins in r²SCAN and HSE06. HSE06 relaxed those starts. To find two states that a downhill path joins, one charge's structure is then given the other charge and relaxed. Each method relaxed both states at those spins, and followed each along the line through the minima, with closed shells kept unpolarised. Lower electronic states were searched for at both minima's structures, and not at the other points. The points take a looser SCF tolerance than the default, which moved a test's energy by under 0.2 meV. Where the carrier leaves its orbital on the defect, the difference of the two curves is extended as a straight line. Levels have Kumagai and Oba's correction (Phys. Rev. B 89, 195205), and count from that method's own band edges. The ions beyond the cell are added, as a second vibration that a point charge displaces, to the relaxation energies, Huang–Rhys factors, light, barriers and cross-sections. Cross-sections follow Alkauskas, Yan and Van de Walle (Phys. Rev. B 90, 075202), on each method's anharmonic curves. All take HSE06's electron–phonon coupling with the bands within 26 meV of the edge, uncorrected for the cell's charge, and a point charge's Sommerfeld factor at HSE06's harmonic mean mass. That analysis is by our own code. There is no spin–orbit coupling, dispersion term, vibrational entropy or narrowing of the gap by vibrations.", "lab_check": {"result": "This kind missed most of the marks that were set before it was compared with measurements. Only its levels passed. The figures are HSE06's, mostly for Si, Ge and GaN, and no gate oxide or silicon nitride was checked.", "levels": "Passed in HSE06 and DD-r²SCAN, and missed in the other two. 55 of 57 were found, and missed by 0.13 eV on average (10% of the gap), and by up to 0.67. DD-r²SCAN's missed by 0.13, HISS's by 0.18 and r²SCAN's by 0.28. Differences within a host missed by 0.14 eV, which is 90% of their mean size, though those over 0.2 eV had the right sign in 93% of pairs. The only three in oxides (Ga₂O₃ and ZnO) were all about 0.4 eV too shallow (34 to 71% of their depth). HSE06's gaps of GaN and AlN are 8% too narrow, and the other hybrids' 5 to 16% too wide. Oxides' gaps may be further off.", "relaxation_energies": "Missed. 20 were too large by 0.17 eV on average (53% of the measured mean), as an offset and not a factor, and the other hybrids' were larger still. In GaN about 0.07 eV of that comes from how the measured ones are defined. Changes within a host were good to 28%, and those over 0.1 eV had the right sign in 96% of pairs. Ten phonon energies were 37% too low, largely as they leave out the ions beyond the cell.", "light": "Missed. All 16 energies were too low, by 0.45 eV on average (17%; DD-r²SCAN's missed by 12% and HISS's by 11%) and by up to 1.3 in ZnO, though changes over 0.2 eV within a host all had the right sign. Ten widths in GaN were within 11% on average, but their order was unreliable.", "cross_sections": "Missed badly. 30 of 44 got a value. The 16 that release under three times their relaxation energy were off by a median factor of 10, and by up to 10⁵. The other 14 were off by a median factor of about 6,000, and by up to 10¹⁰ or more, nearly all too low, as were all 7 at attractive centres.", "barriers": "Missed. The cross-sections' own had a value for only 11, which missed by 0.02 eV on average, or as much as their size. Of the 16 classical barriers on the curves, 8 were under 0.1 eV, and the rest were 0.12 to 2.3 eV. So a high barrier or a small cross-section here doesn't show that the real capture is slow."}, "known_error": "A random sample, of 69 levels of 25 defects, was repeated in HSE06 in a cell about twice as large, at one k-point. In gaps over 2 eV the levels moved by 0.3% of the gap on average, the relaxation energies by 1.5% of their mean and the barriers by 5% of theirs. In narrower gaps those were 1.3%, 7% and 27%, the last mostly in a few cases. Cross-sections typically moved under twofold, but at worst by over 10⁵ (in Ge). By the later, fuller set of those repeats, about one in nine distances between the minima, and one in seven Huang–Rhys factors, moved by 10% or more. Searching 26 crossings in all coordinates changed their barriers by about 20% of their mean, and lowered 5 by over 0.1 eV. In a small cell, VASP's HSE06 repeated 172 sums of the two relaxation energies to 0.3% of their mean in the wider gaps, and to 0.5% in the narrower. In one more it ended in another electronic state, and was 55% higher. A barrier that rests on an extended curve is rough. Searching 47 defects again, with three times the random moves, found a state that was over 0.1 eV lower at 5 of their 154 stable charges (3%), all in oxides.", "definitions": "Q is the mass-weighted distance along the straight line from the higher charge's minimum (x = 0) to the lower's (x = 1). A charge's relaxation energy is its energy at the other's structure above its own minimum. Its phonon energy is from the cell's curvature along Q about that minimum, and its Huang–Rhys factor counts the phonons in its relaxation. A barrier on the curves is the least classical energy at which the two states meet, with the carrier at its band's edge. Tunnelling or a crossing off the line can make a real activation energy far lower, and a repulsive centre's field adds to it. Marcus's is (released − λ)²/4λ, for the mean relaxation energy λ, where the two are within twofold. A capture is inverted if it releases more than the final charge's relaxation energy. Light's energies are vertical ones, between the level and that band's edge. They're given where they lie in the gap and both charges keep the carrier on the defect, and don't show that it glows. A width is at half height, for a Gaussian. It takes one vibration along the line for all those in the cell, and so is narrower than they would give wherever soft and stiff ones both take part. A cross-section is for direct capture by many phonons alone, into one final structure, and is the coefficient over √(3kT/m), with the density-of-states mass. It leaves out capture through excited or hydrogen-like states, other vibrations, Auger capture and light, so a real one can be far larger. The carrier is taken to be in its band, though many oxides trap holes by themselves. A host's atom between the sites, with an empty site beside it, has sometimes just swung aside by about 1 Å, with its bonds whole. A small v is a vacancy.", "notes_with_values_in_HSE06_unless_they_name_another_method": ["Some of these results are doubtful; see the notes after them."], "band_gap_eV": {"HSE06": 2.26, "DD-r²SCAN": 2.35, "HISS": 2.54, "r²SCAN": 1.85}, "level_above_valence_band_eV": {"HSE06": 1.1, "DD-r²SCAN": 1.05, "HISS": 1.3, "r²SCAN": 0.76}, "distance_between_the_minima_u½Å": {"HSE06": 2.74, "DD-r²SCAN": 2.85, "HISS": 3.05, "r²SCAN": 2.59}, "longest_move_of_an_atom_Å": {"HSE06": 0.26, "DD-r²SCAN": 0.27, "HISS": 0.3, "r²SCAN": 0.25}, "part_of_each_relaxation_energy_from_ions_beyond_the_cell_eV": 0.02, "states": [{"charge": 2, "net_spin_μB": 0, "structure_in_HSE06": "One P lies on a 4-fold site of Ga, with 4 P at 2.24 Å.", "relaxation_energy_eV": {"HSE06": 0.51, "DD-r²SCAN": 0.53, "HISS": 0.68, "r²SCAN": 0.43}, "phonon_energy_meV": {"HSE06": 27, "DD-r²SCAN": 28, "HISS": 30, "r²SCAN": 26}, "Huang_Rhys_factor": {"HSE06": 18.0, "DD-r²SCAN": 19.0, "HISS": 22.0, "r²SCAN": 16.0}}, {"charge": 1, "net_spin_μB": 1, "structure_in_HSE06": "One P lies on a 4-fold site of Ga, with 4 P at 2.25 to 2.58 Å.", "relaxation_energy_eV": {"HSE06": 0.3, "DD-r²SCAN": 0.32, "HISS": 0.4, "r²SCAN": 0.27}, "phonon_energy_meV": {"HSE06": 19, "DD-r²SCAN": 19, "HISS": 20, "r²SCAN": 19}, "Huang_Rhys_factor": {"HSE06": 15.0, "DD-r²SCAN": 16.0, "HISS": 19.0, "r²SCAN": 14.0}}], "electron_capture": {"reaction": "P_Ga(+2) + e⁻ → P_Ga(+1)", "centre": "attractive", "energy_released_eV": {"HSE06": 1.16, "DD-r²SCAN": 1.31, "HISS": 1.24, "r²SCAN": 1.09}, "barrier_on_the_curves_eV": {"HSE06": "not found, as the level stops moving", "DD-r²SCAN": "not found, as the level stops moving", "HISS": "not found, as the level stops moving", "r²SCAN": "not found, as the level stops moving"}, "Marcus's_barrier_eV": {"HSE06": 0.35, "DD-r²SCAN": 0.45, "HISS": 0.23, "r²SCAN": 0.39}, "emitted_light_eV": {"HSE06": 0.86, "DD-r²SCAN": 0.98, "HISS": 0.84, "r²SCAN": 0.82}, "its_width_at_0_K_eV": {"HSE06": 0.14, "DD-r²SCAN": 0.14, "HISS": 0.14, "r²SCAN": 0.15}, "absorbed_light_that_frees_the_carrier_eV": {"HSE06": 1.66, "DD-r²SCAN": 1.84, "HISS": 1.92, "r²SCAN": 1.52}, "no_cross_section": "The curves give none."}, "hole_capture": {"reaction": "P_Ga(+1) + h⁺ → P_Ga(+2)", "centre": "repulsive", "energy_released_eV": {"HSE06": 1.1, "DD-r²SCAN": 1.05, "HISS": 1.3, "r²SCAN": 0.76}, "barrier_on_the_curves_eV": {"r²SCAN": 0.06}, "Marcus's_barrier_eV": {"HSE06": 0.3, "DD-r²SCAN": 0.22, "HISS": 0.27, "r²SCAN": 0.12}, "emitted_light_eV": {"HSE06": 0.59, "DD-r²SCAN": 0.51, "HISS": 0.62, "r²SCAN": 0.33}, "its_width_at_0_K_eV": {"HSE06": 0.25, "DD-r²SCAN": 0.25, "HISS": 0.28, "r²SCAN": 0.23}, "absorbed_light_that_frees_the_carrier_eV": {"HSE06": 1.4, "DD-r²SCAN": 1.37, "HISS": 1.7, "r²SCAN": 1.03}, "direct_multiphonon_cross_section_at_300_K_cm²": {"HSE06": 6e-19, "DD-r²SCAN": 1.9e-18, "HISS": 8.2e-19, "r²SCAN": 2.4e-17}, "its_range_among_the_hybrids_in_decades": 0.5, "in_HSE06": {"coupling_eV_per_u½Å": 0.0072, "coupling_taken_at": "P_Ga(+2)", "Sommerfeld_factor_at_300_K": 0.043, "coefficient_at_300_K_cm³_per_s": 8.6e-12, "cross_section_cm²": {"150 K": 9.6e-21, "450 K": 4.6e-18}, "its_activation_energy_near_300_K_eV": 0.14}}, "agreement_between_methods": {"the_level_lies": {"in the gap's lower half": "HSE06, DD-r²SCAN and r²SCAN", "in the gap's upper half": "HISS"}, "the_electron's_capture_is": {"inverted": "HSE06, DD-r²SCAN, HISS and r²SCAN"}, "the_hole's_capture_is": {"inverted": "HSE06, DD-r²SCAN, HISS and r²SCAN"}, "range_of_λ_among_the_hybrids_as_percent_of_its_mean": 30}, "atoms_in_HSE06": {"orbital_that_takes_the_carrier": "By Löwdin's projections at x = 0.5 and one k-point, which can make like atoms differ, it has 26% on P5 (mostly p), 22% on P1 (mostly s), 7% on P2 (mostly p), 7% on P4 (mostly p) and 6% on P3 (mostly p), and 5% on the half of the atoms that is furthest from the defect.", "bonds_and_near_distances_that_change_most_Å_from_+2_to_+1": ["P1–P5 2.241 → 2.575", "Ga3–P5 2.443 → 2.344", "Ga2–P5 2.443 → 2.344", "Ga5–P5 2.442 → 2.350", "Ga4–P2 2.443 → 2.386", "Ga1–P4 2.443 → 2.386"], "columns": "atom | place at x = 0, in Å from the defect's middle | move to x = 1, in Å | moments at x = 0 and 1, in μB | Bader charges likewise", "nearest_atoms": ["P1 | 0.00 0.00 0.00 | 0.06 0.04 -0.04 | 0.00 0.18 | -0.02 0.05", "P2 | 1.29 1.29 1.29 | 0.06 0.06 -0.05 | 0.00 0.06 | -0.60 -0.66", "P3 | -1.29 1.29 -1.29 | 0.05 0.04 -0.04 | 0.00 0.05 | -0.60 -0.66", "P4 | 1.29 -1.29 -1.29 | 0.06 0.05 -0.06 | 0.00 0.06 | -0.60 -0.66", "P5 | -1.29 -1.29 1.29 | -0.16 -0.14 0.14 | 0.00 0.34 | -0.60 -0.76", "Ga1 | 2.73 0.06 -2.73 | 0.03 0.00 -0.03 | 0.00 0.02 | 0.97 0.97", "Ga2 | -2.73 -2.73 -0.06 | -0.03 -0.03 0.07 | 0.00 0.03 | 0.97 0.97", "Ga3 | -2.73 0.06 2.73 | -0.03 -0.07 0.03 | 0.00 0.03 | 0.97 0.97", "Ga4 | 2.73 2.73 -0.06 | 0.03 0.03 0.00 | 0.00 0.02 | 0.97 0.97", "Ga5 | 0.06 -2.73 2.73 | -0.08 -0.02 0.02 | 0.00 0.02 | 0.97 0.97"]}, "curves_in_HSE06": {"columns": "x | Q in u½Å | the cell's energy in eV above its own minimum, of P_Ga(+2) | of P_Ga(+1). Brackets mark a point that the curve leaves out, as one charge's electrons are changing their state there or before it, and a dash one that wasn't obtained.", "points": ["-1.44 | -3.94 | 2.670 | –", "-1.15 | -3.14 | 1.460 | (2.003)", "-0.83 | -2.27 | 0.655 | 1.152", "-0.49 | -1.34 | 0.195 | 0.630", "0.00 | 0.00 | 0.000 | 0.274", "0.25 | 0.68 | 0.038 | 0.163", "0.50 | 1.37 | 0.141 | 0.076", "0.75 | 2.05 | 0.293 | 0.020", "1.00 | 2.74 | 0.485 | 0.000", "1.67 | 4.57 | 1.146 | 0.145", "2.37 | 6.48 | 1.986 | 0.589", "3.13 | 8.56 | (3.010) | 1.382", "3.97 | 10.86 | – | 2.585"]}, "host_crystal": {"primitive_cell_Å": ["2.7260 -2.7260 0.0000", "-2.7260 0.0000 -2.7260", "2.7260 2.7260 0.0000"], "supercell_matrix": [[-3, -6, -3], [-3, 0, 3], [-3, 0, -3]], "nearest_image_Å": 16.4, "means_over_directions_in_r²SCAN": {"optical_permittivity": 9.38, "static_permittivity": 11.4, "mean_longitudinal_optical_phonon_meV": 49}, "masses_of_one_band_and_valley_in_HSE06": {"electron": {"density_of_states": 0.38, "harmonic_mean": 0.3}, "hole": {"density_of_states": 0.66, "harmonic_mean": 0.23}}}, "notes_on_the_results": {"notes_with_values_in_HSE06_unless_they_name_another_method": ["In HSE06, DD-r²SCAN, HISS and r²SCAN the level stops moving along the line before it reaches the conduction band. An excited state, which an extended curve may follow, or other motions could still take it there, so this doesn't show that electrons are captured slowly.", "In this host bonds that should be equal can come out slightly unequal. "]}, "run_times": ["HSE06 relaxation and search for lower electronic states in our DFT code, 3 runs (216 atoms): 23 to 41 s each on one H100.", "HSE06 in our DFT code: both charges' relaxations, the points of both curves, and the searches for lower electronic states (216 atoms): 219 s on one H100.", "HSE06 relaxation of the perfect supercell, and band edges in the primitive cell, in our DFT code (216 atoms): 12 s on one H100.", "HSE06 electron–phonon couplings with the band edges in our DFT code (216 atoms): 252 s on one H100.", "DD-r²SCAN in our DFT code: both charges' relaxations, the points of both curves, and the searches for lower electronic states (216 atoms): 327 s on one H100.", "DD-r²SCAN relaxation of the perfect supercell, and band edges in the primitive cell, in our DFT code (216 atoms): 23 s on one H200.", "HISS in our DFT code: both charges' relaxations, the points of both curves, and the searches for lower electronic states (216 atoms): 314 s on one H100.", "HISS relaxation of the perfect supercell, and band edges in the primitive cell, in our DFT code (216 atoms): 26 s on one H100.", "r²SCAN in our DFT code: both charges' relaxations, the points of both curves, and the searches for lower electronic states (216 atoms): 1,791 s on 32 vCPUs (AMD EPYC 9755).", "r²SCAN relaxation of the perfect supercell, and band edges in the primitive cell, in our DFT code (216 atoms): 112 s on 32 vCPUs (Intel Xeon)."]}